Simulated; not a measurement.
{"formula": "ZnAlON", "space_group": "Pca2_1", "property": "Raman spectrum", "method": {"name": "harmonic modes at Γ, from force constants, Born charges and Raman tensors by perturbation theory in r²SCAN, with Placzek's formula for a powder's areas at 532 nm and 300 K, off resonance", "program": "The DFT code, with our own scripts for the modes, their symmetries and their areas", "known_error": "In our tests on 40 insulators, half of 110 measured Raman lines were met within 1.4%, and nine in ten within 7%; the line of largest area was the one that is measured strongest in 8 of 10 crystals (whose spectra we took from memory), and no efficiency was set against a measured one."}, "notes": ["Strongest means of largest area. Widths aren't calculated, and a narrow line may stand taller.", "Only a few kinds of bond are examined in naming a mode's motion, so it may also stretch others.", "Stability away from Γ wasn't calculated.", "The remaining notes are on the crystal's structure and ground state.", "The gap in r²SCAN is typically 20 to 30% too narrow, by our tests."], "caution": "Some of these results are doubtful; see the notes after them.", "structure": {"cell": {"a": 5.38, "b": 7.073, "c": 5.049}, "sites": [["Zn", "4a", 0.1588, 0.0651, 0], ["Al", "4a", 0.0774, 0.6168, 0.1065], ["O", "4a", 0.1296, 0.5533, 0.7621], ["N", "4a", 0.0265, 0.1465, 0.6612]], "relaxed_in": "r²SCAN", "starting_structure": "a calculated one from the Open Quantum Materials Database"}, "values": {"lines_allowed_by_symmetry": 45, "strongest_line_cm-1": 907, "strongest_line_percent_of_area": 27, "strongest_line_efficiency_1e-9_per_cm_per_sr": 150, "total_efficiency_1e-9_per_cm_per_sr": 570, "lines": [{"frequency_cm-1": 69, "symmetry": "A1", "area_percent_of_strongest": 61, "kinetic_energy_and_motion": "Zn 75%"}, {"frequency_cm-1": 95, "symmetry": "A2", "area_percent_of_strongest": "<1", "kinetic_energy_and_motion": "Zn 93%"}, {"frequency_cm-1": 103, "symmetry": "B1", "area_percent_of_strongest": 28, "kinetic_energy_and_motion": "Zn 87%"}, {"frequency_cm-1": 125, "symmetry": "B2", "area_percent_of_strongest": 1, "kinetic_energy_and_motion": "Zn 89%"}, {"frequency_cm-1": 126, "symmetry": "B1", "area_percent_of_strongest": 3, "kinetic_energy_and_motion": "Zn 33%, O 33%, Al 28%"}, {"frequency_cm-1": 128, "symmetry": "A1", "area_percent_of_strongest": 10, "kinetic_energy_and_motion": "Zn 51%, O 20%, Al 18%"}, {"frequency_cm-1": 141, "symmetry": "A1", "area_percent_of_strongest": 8, "kinetic_energy_and_motion": "Zn 83%"}, {"frequency_cm-1": 171, "symmetry": "A2", "area_percent_of_strongest": 2, "kinetic_energy_and_motion": "Zn 89%"}, {"frequency_cm-1": 178, "symmetry": "B2", "area_percent_of_strongest": "<1", "kinetic_energy_and_motion": "Zn 86%"}, {"frequency_cm-1": 196, "symmetry": "A2", "area_percent_of_strongest": "<1", "kinetic_energy_and_motion": "Zn 66%, Al 16%"}, {"frequency_cm-1": 226, "symmetry": "B1", "area_percent_of_strongest": "<1", "kinetic_energy_and_motion": "Zn 55%, Al 27%"}, {"frequency_cm-1": 243, "symmetry": "A1", "area_percent_of_strongest": 7, "kinetic_energy_and_motion": "O 54%, Al 39%"}, {"frequency_cm-1": 258, "symmetry": "B2", "area_percent_of_strongest": "<1", "kinetic_energy_and_motion": "Zn 43%, O 43%"}, {"frequency_cm-1": 279, "symmetry": "B1", "area_percent_of_strongest": 2, "kinetic_energy_and_motion": "O 45%, Zn 42%"}, {"frequency_cm-1": 290, "symmetry": "A2", "area_percent_of_strongest": "<1", "kinetic_energy_and_motion": "O 67%, Zn 17%"}, {"frequency_cm-1": 318, "symmetry": "A1", "area_percent_of_strongest": 54, "kinetic_energy_and_motion": "Al 45%, O 45%"}, {"frequency_cm-1": 328, "symmetry": "B2", "area_percent_of_strongest": 6, "kinetic_energy_and_motion": "Al 67%, O 25%"}, {"frequency_cm-1": 344, "symmetry": "A2", "area_percent_of_strongest": "<1", "kinetic_energy_and_motion": "Al 71%, O 25%"}, {"frequency_cm-1": 385, "symmetry": "A2", "area_percent_of_strongest": "<1", "kinetic_energy_and_motion": "Al 52%, O 18%, N 15%"}, {"frequency_cm-1": 415, "symmetry": "B1", "area_percent_of_strongest": "<1", "kinetic_energy_and_motion": "Al 44%, O 31%"}, {"frequency_cm-1": 424, "symmetry": "A1", "area_percent_of_strongest": 16, "kinetic_energy_and_motion": "Al 67%, N 28%"}, {"frequency_cm-1": 436, "symmetry": "B2", "area_percent_of_strongest": 4, "kinetic_energy_and_motion": "O 57%, Al 38%"}, {"frequency_cm-1": 439, "symmetry": "B1", "area_percent_of_strongest": 10, "kinetic_energy_and_motion": "N 76%"}, {"frequency_cm-1": 442, "symmetry": "A2", "area_percent_of_strongest": "<1", "kinetic_energy_and_motion": "N 46%, Al 42%"}, {"frequency_cm-1": 456, "symmetry": "A1", "area_percent_of_strongest": 10, "kinetic_energy_and_motion": "N 77%, Zn 16%"}, {"frequency_cm-1": 493, "symmetry": "A2", "area_percent_of_strongest": "<1", "kinetic_energy_and_motion": "N 45%, Al 44%"}, {"frequency_cm-1": 502, "symmetry": "B2", "area_percent_of_strongest": 3, "kinetic_energy_and_motion": "N 61%, Al 34%"}, {"frequency_cm-1": 520, "symmetry": "B2", "area_percent_of_strongest": "<1", "kinetic_energy_and_motion": "Al 50%, N 42%"}, {"frequency_cm-1": 543, "symmetry": "A1", "area_percent_of_strongest": 8, "kinetic_energy_and_motion": "N 83%"}, {"frequency_cm-1": 544, "symmetry": "B1", "area_percent_of_strongest": 5, "kinetic_energy_and_motion": "Al 69%, N 27%"}, {"frequency_cm-1": 561, "symmetry": "A2", "area_percent_of_strongest": 8, "kinetic_energy_and_motion": "N 85%"}, {"frequency_cm-1": 579, "symmetry": "B2", "area_percent_of_strongest": "<1", "kinetic_energy_and_motion": "N 86%"}, {"frequency_cm-1": 598, "symmetry": "B1", "area_percent_of_strongest": 13, "kinetic_energy_and_motion": "N 68%, Al 30%"}, {"frequency_cm-1": 639, "symmetry": "A1", "area_percent_of_strongest": 1, "kinetic_energy_and_motion": "O 70%, Al 30%; stretches Al–O"}, {"frequency_cm-1": 650, "symmetry": "B1", "area_percent_of_strongest": 2, "kinetic_energy_and_motion": "O 72%, Al 28%; stretches Al–O"}, {"frequency_cm-1": 661, "symmetry": "B2", "area_percent_of_strongest": 1, "kinetic_energy_and_motion": "O 76%, Al 22%; stretches Al–O"}, {"frequency_cm-1": 662, "symmetry": "A1", "area_percent_of_strongest": "<1", "kinetic_energy_and_motion": "O 75%, Al 20%; stretches Al–O"}, {"frequency_cm-1": 680, "symmetry": "A2", "area_percent_of_strongest": 1, "kinetic_energy_and_motion": "O 79%, Al 18%; stretches Al–O"}, {"frequency_cm-1": 708, "symmetry": "B1", "area_percent_of_strongest": 2, "kinetic_energy_and_motion": "O 91%; stretches Al–O"}, {"frequency_cm-1": 725, "symmetry": "A2", "area_percent_of_strongest": "<1", "kinetic_energy_and_motion": "O 85%; stretches Al–O"}, {"frequency_cm-1": 738, "symmetry": "B2", "area_percent_of_strongest": 1, "kinetic_energy_and_motion": "O 78%, Al 21%; stretches Al–O"}, {"frequency_cm-1": 829, "symmetry": "B2", "area_percent_of_strongest": "<1", "kinetic_energy_and_motion": "N 78%, Al 20%; stretches Al–N"}, {"frequency_cm-1": 838, "symmetry": "B1", "area_percent_of_strongest": 1, "kinetic_energy_and_motion": "N 76%, Al 23%; stretches Al–N"}, {"frequency_cm-1": 838, "symmetry": "A2", "area_percent_of_strongest": "<1", "kinetic_energy_and_motion": "N 76%, Al 23%; stretches Al–N"}, {"frequency_cm-1": 907, "symmetry": "A1", "area_percent_of_strongest": 100, "kinetic_energy_and_motion": "N 71%, Al 29%; stretches Al–N"}], "optical_modes_by_where_symmetry_allows_them": {"Raman": "12A2", "Raman and infrared": "11A1 + 11B1 + 11B2"}, "mean_electronic_permittivity": 4.23}, "ground_state": {"method": "r²SCAN", "program": "dft", "energy_above_hull_meV_per_atom": 65, "magnetic_order": "none"}, "notes_on_the_results": {"notes": ["In the vibration at 907 cm⁻¹, with the largest move of an atom taken as 0.1 Å, the first-order changes of length include +0.15 Å for Al–N (1.79 Å long), −0.02 to −0.01 Å for Al–O (1.82 Å long) and −0.05 Å for Zn–N (1.94 to 1.97 Å long).", "With a least direct gap of only 1.86 eV in r²SCAN, the Raman strengths are rough, and in our test a gap of 1.2 eV gave ZnO the wrong strongest line. They grow fast as a gap narrows, so any error in the gap shows in them, and a laser of 2.33 eV that is near the real gap, or above it, gives other strengths, by resonance.", "Polar modes are given at their transverse frequencies, with only the Raman area that is scattered within about 15 cm⁻¹ of those. Their longitudinal and oblique waves scatter at other frequencies, up to 936 cm⁻¹, and are left out of the lines, the total and the shares.", "The remaining notes are on the crystal's structure and ground state.", "The crystal lies 65 meV per atom above another structure of this formula, one from OQMD in space group Pmc2_1."]}, "run_times": {"this_property": ["r²SCAN DFPT Γ-point phonons, permittivity and Born charges with their ground state (16 atoms, 72 k-points, further k-points of its own for the field's response): 36 s on 16 vCPUs (AMD EPYC).", "r²SCAN DFPT Raman tensors and χ⁽²⁾ with their ground state (16 atoms, 100 k-points, 210-point k-mesh for the density and further k-points of its own for the field's response): 3.6 min on 16 vCPUs (Intel Xeon).", "Together these used 67 vCPU-minutes."]}}